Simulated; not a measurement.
{"formula": "NiIr", "space_group": "C2/m", "property": "magnetic moments under pressure", "method": {"name": "r²SCAN, from cells of slightly less and more volume with the shape and atoms relaxed, at 0 K", "program": "dft", "known_error": "In our tests of r²SCAN on three strongly magnetic metals, the net moment's fall with pressure was within 12% of the measured one in two of them, but three times too small in YFe₂, and in 29 crystals whose d ln m/d ln V was 1 or more, another meta-GGA found no magnetic order in half, and typically differed by a factor of two in the rest."}, "notes": ["The values leave out spin–orbit coupling."], "caution": "The crystal's structure or ground state is in some doubt; see the notes after the results.", "values": {"log_moment_slope_with_log_volume": 4.59, "hydrostatic_bulk_modulus_GPa": 270}, "structure": {"cell": {"a": 9.472, "b": 2.696, "c": 4.396, "beta": 116.8}, "sites": [["Ni", "4i", 0.1273, 0, 0.2993], ["Ir", "4i", 0.3769, 0, 0.1997]], "relaxed_in": "r²SCAN", "starting_structure": "a calculated one from the Alexandria database"}, "ground_state": {"method": "r²SCAN", "program": "dft", "energy_above_hull_meV_per_atom": 52, "magnetic_order": "antiferromagnetic"}, "notes_on_the_results": {"notes": ["With 2% less and more volume (steps of 0.02 in ln V), and the shape and atoms relaxed, in the same magnetic order, the pressure changes by +5.69 and −5.09 GPa, which is a bulk modulus of 270 GPa. Each 1% of volume changes a by 0.39%, b by 0.29% and c by 0.36%, and the angles too.", "The integral of the spin density's size, which is 0.41 μB per atom, changes by −9.43% when squeezed and by +8.94% when stretched, so d ln m/d ln V is 4.59.", "The remaining notes are on the crystal's structure and ground state.", "The crystal lies 52 meV per atom above another structure of this formula, one from Alexandria in space group I4_1/amd.", "DFT often gives a metal weak moments that the real one lacks, so this one's may not be real."]}, "run_times": {"this_property": ["r²SCAN relaxation in a fixed cell, 7 runs (8 atoms, 972 k-points, spin-polarised): from 36 s (2 steps) to 80 s (4 steps) on 16 vCPUs (Intel Xeon), summing to 7.1 min."]}}